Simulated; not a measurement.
{"formula": "CaFe4Sb12", "space_group": "Im-3", "property": "relaxed structure and ground state", "method": {"name": "PBE+U (U = 3.5 eV on Fe)", "program": "dft", "in_general": "The crystal is relaxed with density functional theory in a plane-wave PAW code, using PBE+U, with spin. That is PBE, a GGA functional, with Dudarev's U of 2.4 eV on V, 2.8 eV on Cr, 3.9 eV on Mn, 3.5 eV on Fe, 3.32 eV on Co, 6.2 eV on Ni, 4.38 eV on Mo and 6.2 eV on W. DFT starts from a learned potential's guess (PET-MAD or PET-OMat) where that lies near the starting structure, and from the starting structure too where the guess goes far. A few collinear magnetic orders are tried wherever a moment survives, and the relaxation keeps the starting symmetry unless such an order, or an order of the orbitals, lowers it. All this is at 0 K, for perfectly ordered crystals, without zero-point energy, spin–orbit coupling or long-range dispersion forces. Each U acts on the metal's d orbitals, made orthogonal to its neighbours' orbitals. The values are those that Wang et al. use (2021, Sci. Rep. 11, 15496), but we refitted V's, Cr's and Fe's to measured enthalpies, since theirs act on other orbitals and are too strong on these. With a U the d electrons can settle in several states. So where a magnetic ion's electrons have a choice of orbitals, or a magnet has little or no gap, the DFT code searches for the lowest state within the cell. Where its orbitals have less symmetry than the crystal, the atoms are free to follow.", "caveats": ["The U was chosen for oxides and halides, and favours moments. In our tests of r²SCAN+U the alloy FeAl, which has no magnetic order, got 2.7 μB on Fe."]}, "notes": ["The U was chosen for oxides and halides, and favours moments. In our tests of r²SCAN+U the alloy FeAl, which has no magnetic order, got 2.7 μB on Fe."], "caution": "Some of these results are doubtful; see the notes after them.", "structure": {"cell": {"a": 9.493}, "sites": [["Ca", "2a", 0, 0, 0], ["Fe", "8c", 0.25, 0.25, 0.25], ["Sb", "24g", 0, 0.1553, 0.3417]], "relaxed_in": "PBE+U (U = 3.5 eV on Fe)", "starting_structure": "a calculated one from the Materials Project", "before_relaxation": {"space_group": "Im-3", "cell": {"a": 9.159}, "sites": [["Ca", "2a", 0, 0, 0], ["Fe", "8c", 0.25, 0.25, 0.25], ["Sb", "24g", 0, 0.1606, 0.3349]]}}, "values": {"volume_Å3_per_atom": 25.16, "density_g_per_cm3": 6.69, "band_gap_eV": 0.0, "magnetic_order": "antiferromagnetic", "net_spin_moment_μB_per_formula_unit": 0.0, "largest_atomic_spin_moment_μB": 2.45}, "notes_on_the_results": {"notes": ["Relaxed CaFe₄Sb₁₂: space group Im-3, 17 atoms in the primitive cell, 25.16 Å³ per atom, 6.69 g/cm³", "Neighbours: Ca has 12 Sb at 3.56 Å [distorted icosahedron]. Fe has 6 Sb at 2.68 Å [octahedron, angles 84 to 96°]. Sb has 2 Fe at 2.68 Å, 2 Sb at 2.95 and 3.00 Å and 1 Ca at 3.56 Å.", "Formation energy: not given, since in PBE+U it is measured from an energy of Fe fitted to oxides and halides, which may not hold here. In our tests in r²SCAN+U such fitted energies put FeS₂, MoS₂, VN, WC and NiAl 0.3 to 0.6 eV per atom above their measured enthalpies.", "Energy above competing phases: not given, for the same reason.", "Magnetism: antiferromagnetic, with no net moment. Spins are opposed in all of the Fe–Fe pairs at 4.75 Å and in none at 6.71 Å. The spins form alternating (111) layers, 2.7 Å apart. The moments within atomic spheres, whose radii are about 0.4 of each atom's shortest bond and so grow with it, are Fe ±2.45 μB.", "This is the lowest state found from ten collinear starts. On the structure relaxed from parallel spins, rougher runs with fewer k-points give the states these energies in meV per Fe, by the share of Fe–Fe pairs that are opposed: this order (all at 4.72 Å), −106; 2/3 at 4.72 Å, −89; 1/3 at 4.72 Å, −65; half at 4.72 Å, −60; parallel, 0. With each relaxed and with the full k-points, this state lies 120 meV per Fe below parallel spins. The list leaves out the state without moments, which lies at +807.", "Occupations of the d shells' natural orbitals, out of 1 for each spin, with U = 3.5 eV on Fe: Fe, majority 0.98, 0.97 × 2, 0.88 × 2 and minority 0.87 × 2, 0.20 × 2, 0.04.", "These electrons may settle in several states, and this is the lowest that a search found in this cell.", "Band gap (PBE+U): none, so it is a metal. The density of states at the Fermi level, averaged over about 0.1 eV, is 0.27 per eV per atom."], "on_the_method": {"caveats": ["Formation energy: not given, since in PBE+U it is measured from an energy of Fe fitted to oxides and halides, which may not hold here. In our tests in r²SCAN+U such fitted energies put FeS₂, MoS₂, VN, WC and NiAl 0.3 to 0.6 eV per atom above their measured enthalpies."]}}, "run_times": {"this_calculation": ["PBE+U single point, 21 runs: from 8 s (17 atoms, 3×3×3 k-mesh, spin-polarised) to 54 s (34 atoms, 32 k-points, spin-polarised, light settings) on 4 vCPUs (AMD EPYC), summing to 7.9 min.", "PBE+U single point, 8 runs (spin-polarised): from 11 s (17 atoms, 5×5×5 k-mesh, light settings) to 46 s (34 atoms, 108 k-points) on 16 vCPUs (AMD EPYC), summing to 3.1 min.", "PBE+U search for the lowest filling of the orbitals, 3 runs (spin-polarised, light settings): from 27 s (34 atoms, 4 k-points) to 6.1 min (17 atoms, 2×2×2 k-mesh) on 4 vCPUs (AMD EPYC), summing to 8.1 min.", "PBE+U relaxation, 2 runs (spin-polarised): 19 s (17 atoms, 5×5×5 k-mesh, 6 steps) and 26 s (34 atoms, 54 k-points, 5 steps) on 16 vCPUs.", "PBE+U single point with band energies (34 atoms, 108 k-points, bands at 32 k-points, spin-polarised): 48 s on 16 vCPUs (AMD EPYC).", "Together these used 2.3 vCPU-hours."]}}